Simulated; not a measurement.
{"formula": "MoS2", "space_group": "P6_3/mmc", "property": "point defect", "of": {"defect": "interstitial Cu"}, "method": {"name": "HSE06 supercell at one k-point, with the atoms relaxed from where r²SCAN+rVV10 left them after a search in PBEsol, and corrected for its size, with r²SCAN+rVV10's changes of energy in a larger supercell of 114 atoms", "program": "VASP 6.6.1, with our DFT code for the band gap and the permittivities, and pydefect 0.10.1 for the correction", "known_error": "Twelve levels of V to Ni in five semiconductors, none an oxide or halide, lay 0.2 eV too near the valence band on average and up to 0.75; those tests had no larger supercell and no relaxation in the hybrid. This method failed a later check on impurities of many sorts, though it would have passed without the cases in Ge. It missed 11 of 52 measured levels, and we allowed at most a fifth. With each missed one put at a band edge, it was off by 17% of the gap on average, and a guess of mid-gap by 24%. That leaves out 54 more, which it hadn't settled or hadn't been run for. Of the 33 in hosts other than Ge it missed 2, and was off by 9%, against that guess's 24%."}, "notes": ["Charges from +3 to −1 were calculated, in a supercell of 54 atoms whose images lie 9.5 Å apart. There, at one mean-value k-point, away from Γ, VASP relaxed 13 defect structures with PBEsol, and then, with r²SCAN+rVV10, the best at each charge that the defect held. A relaxation stops, often at its first step in the second functional, once it is predicted to gain under 4 meV more in the first or 8 meV in the second, and that gain is counted. One that runs out of steps may have up to 50 meV left. The size correction (after Kumagai and Oba) uses a static permittivity of 5.8 to 14.8 by axis.", "Where Cu has a partly filled d or f shell, its levels are less sure, since its starting structures and spins come from semilocal functionals, and a hybrid too can misplace such a shell.", "Each charge's spin was chosen at a k-point that splits degenerate levels, and in PBEsol unless another came close there, so a higher one may be the true one. Only its likeliest places were calculated, so a lower one may have been missed. Only the nearest neighbours are listed, so longer bonds may be left out."], "caution": "The crystal's structure or ground state is in some doubt; see the notes after the results.", "structure": {"cell": {"a": 3.173, "c": 12.435}, "sites": [["Mo", "2c", "1/3", "2/3", 0.25], ["S", "4f", "1/3", "2/3", 0.6249]], "relaxed_in": "r²SCAN+rVV10", "starting_structure": "a measured one from the Crystallography Open Database"}, "values": {"host_band_gap_eV": 1.45, "stable_charges": [1, 0], "transition_levels": [{"charges": "+1/0", "above_valence_band_eV": 1.29, "below_conduction_band_eV": 0.16}], "capture_of_a_carrier": {"charge_before": 0, "captures": "hole", "zero_phonon_line_eV": 1.29, "relaxation_energy_eV": 0.04, "mean_phonon_energy_meV": null, "huang_rhys_factor": null, "classical_barrier_to_nonradiative_capture_eV": null, "emission_peak_if_radiative_eV": 1.25, "emission_width_at_300_K_eV": 0.11}}, "ground_state": {"method": "r²SCAN+rVV10", "program": "our DFT code", "energy_above_hull_meV_per_atom": 0, "magnetic_order": "none"}, "notes_on_the_results": {"notes": ["VASP then relaxed the perfect cell and three of the defect's structures in HSE06, on the same lattice but without dispersion forces. The perfect cell's atoms moved by up to 0.02 Å, which gained 0.19 eV, and the defect's structures were given the same moves beforehand. The valence-band top is the perfect cell's highest level, moved by r²SCAN's step from its k-point to the true top. The gap of 1.45 eV is HSE06's by our DFT code on r²SCAN's structure, less the 0.02 eV by which relaxing narrowed it at the cell's k-point.", "With r²SCAN+rVV10, VASP also relaxed the states that are stable or nearly so in a larger supercell, of 114 atoms whose images lie 13.8 Å apart, and corrected them likewise. That changed their energies by +0.05 eV at +1, −0.08 eV at 0 and −0.01 eV at −1. HSE06 wasn't run in that cell, and its energies at those charges are given the same changes.", "As the Fermi level rises through the gap, the defect's charge goes from +1 to 0. (+1/0) lies 1.29 eV above the valence-band top and 0.16 eV below the conduction-band bottom. No negative state was found to be stable in the gap (though the crossing (0/−1) lies only 0.25 eV inside the conduction band).", "Counting from the valence-band top, the study from r²SCAN+rVV10's energies, in HSE06's gap of 1.47 eV on r²SCAN's structure, has (+1/0) shallow, about 0.09 eV from the conduction-band bottom by a hydrogen-like model.", "At a charge of +1, it has 4 S at 2.15 to 2.26 Å. At a charge of 0, with one unpaired electron and 50% of the atoms' spin on one Mo, it has 4 S at 2.15 to 2.27 Å.", "At a charge of −1 it can rearrange, but the best such structure that was found misses being stable by 0.25 eV where it comes nearest: it has 6 S at 2.41 to 2.45 Å.", "The defect's own relaxation in HSE06 gained 0.00 eV at +1, 0.04 eV at 0 and 0.01 eV at −1.", "At a charge of 0 the defect can capture a hole from the valence-band top, which frees 1.29 eV. The atoms then move, by 0.7 amu^½ Å in mass-weighted distance, and give 0.04 eV to phonons, so the emission peaks at 1.25 eV. They relax too little within the cell for the phonons' energy to be told from noise, but by a classical estimate the band is 0.11 eV wide at half its height at 300 K. As it came, that energy is 39 meV, for a Huang–Rhys factor of 1.1, which is only for information. The two states' parabolas cross 9.0 eV up, which is the classical barrier to capture without light. Any error in HSE06's gap passes into these energies. This isn't the light of a transition within Cu's own d or f shells, which wasn't calculated. With so little relaxation the barrier can't be told from noise either. In our one test, HSE06 put the emission of C in GaN 0.6 eV too low.", "The functionals r²SCAN+rVV10 and HSE06 agree that this defect can turn positive (a donor level), and that it is stable at a charge of +1 and 0. A level counts here however deep it is, and needn't dope the crystal. The one level that can be compared is (+1/0): r²SCAN+rVV10 and HSE06 put it 94% and 89% of the way up their gaps, and differ by 5% of the gap. In r²SCAN+rVV10 it is taken as shallow, with a hydrogen-like model's depth. These results aren't independent: the hybrid starts from r²SCAN+rVV10's structures and spins and tries no other charge, and r²SCAN+rVV10 takes HSE06's band edges. The defect wasn't calculated in DD-RSH-CAM.", "Across a series of dopants between the atoms in this crystal, r²SCAN+rVV10 and HSE06 mostly agree on the trend of the levels that both give as values. Among 18 dopants, 64 pairs of those levels have the same charges and lie at least 5% of the gap apart in some functional, and both put 55 of these pairs in the same order. That leaves out any level that one of them doesn't settle, on which they may agree less. On whether a dopant can turn positive, negative, both or neither anywhere in the gap, they agree for 22 of the 23 whose stable charges both give. DD-RSH-CAM has too few of those levels to be compared.", "The remaining notes are on the crystal's structure and ground state.", "At its size, the gap in r²SCAN+rVV10 is typically 20 to 40% too narrow, by our tests, and can be under half the real one."]}, "run_times": {"this_property": ["Our DFT code, r²SCAN single point, 2 runs (6 atoms): 4 s (98 k-points) and 9 s (432 k-points) on 4 vCPUs (Intel Xeon).", "Our DFT code, r²SCAN single point with band energies, 4 runs (6 atoms): from 7 s (98 k-points, bands at 8 k-points) to 11 s (98 k-points, bands at 79 k-points) on 4 vCPUs (Intel Xeon), summing to 34 s.", "Our DFT code, HSE06 single point with band energies (6 atoms, 243 k-points, bands at 4 k-points): 47 s on 16 vCPUs (Intel Xeon).", "Our DFT code, r²SCAN DFPT Γ-point phonons, permittivity and Born charges with their ground state (6 atoms, 243 k-points, further k-points of its own for the field's response): 12 s on 16 vCPUs (Intel Xeon).", "pydefect, finite-size charge corrections, 23 runs: 2 to 4 s each on 4 vCPUs, summing to 53 s.", "Its runs, timed or not, include those on the perfect crystal, and the semilocal search for the defect's structures."]}}